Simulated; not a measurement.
{"formula": "Ba8RhAu2In", "space_group": "P2/m", "property": "electric field gradients and quadrupole couplings", "method": {"name": "r²SCAN", "program": "dft", "known_error": "These runs use's own PAW data, which differ from the ground state's."}, "notes": ["The gradients are for atoms at rest. Vzz is the tensor's principal value of largest size. A coupling is the size of eQVzz/h, for the isotope's tabulated quadrupole moment Q (Stone, IAEA, INDC(NDS)-0833, 2021). A site's number counts its element's sites in the structure's order.", "Spin–orbit coupling is left out, which can move the gradients at and beside Au and In. In our tests it moved some heavy elements' by next to nothing, and Bi's in Bi₂Se₃ by over half.", "At Ba1, Ba2, Ba3, Rh and In, a coarser mesh of k-points may change the gradient by up to a quarter, or by 0.04 × 10²¹ V/m² where it is small."], "caution": "Some of these results are doubtful; see the notes after them.", "values": {"sites": {"Ba1": {"Vzz_1e21_V_per_m2": -5.88, "asymmetry": 0.85, "isotope": "137Ba", "quadrupole_coupling_size_MHz": 33.6, "highest_NQR_line_MHz": 18.7}, "Ba2": {"Vzz_1e21_V_per_m2": 8.49, "asymmetry": 0.46, "isotope": "137Ba", "quadrupole_coupling_size_MHz": 48.5, "highest_NQR_line_MHz": 25.1}, "Ba3": {"Vzz_1e21_V_per_m2": 5.51, "asymmetry": 0.3, "isotope": "137Ba", "quadrupole_coupling_size_MHz": 31.4, "highest_NQR_line_MHz": 16.0}, "Rh": {"Vzz_1e21_V_per_m2": -2.22, "asymmetry": 0.08}, "Au": {"Vzz_1e21_V_per_m2": -5.17, "asymmetry": 0.05, "Vzz_axis": "at 88° to its shortest bond (to Ba)", "isotope": "197Au", "quadrupole_coupling_size_MHz": 68.3, "highest_NQR_line_MHz": 34.2}, "In": {"Vzz_1e21_V_per_m2": 10.8, "asymmetry": 0.88, "isotope": "115In", "quadrupole_coupling_size_MHz": 202, "highest_NQR_line_MHz": 31.4}}}, "structure": {"cell": {"a": 7.703, "b": 9.977, "c": 7.727, "beta": 91.72}, "sites": [["Ba", "2m", 0.2822, 0, 0.7087], ["Ba", "2n", 0.3046, 0.5, 0.6848], ["Ba", "4o", 0.1986, 0.2197, 0.1903], ["Rh", "1a", 0, 0, 0], ["Au", "2l", 0.5, 0.2439, 0.5], ["In", "1b", 0, 0.5, 0]], "relaxed_in": "r²SCAN", "starting_structure": "a calculated one from the Alexandria database"}, "ground_state": {"method": "r²SCAN", "program": "dft", "energy_above_hull_meV_per_atom": 59, "magnetic_order": "none"}, "notes_on_the_results": {"notes": ["By Löwdin's projections in the DFT code, Au's d orbitals hold 9.72 electrons, and dxy + dx²−y² − (dxz + dyz)/2 − dz² is −0.01, with z along the axis of Vzz. These counts move charge from anions to cations, so they compare only between sites with like neighbours, and to about 0.03 electron. A positive imbalance makes Vzz more positive, but uneven p orbitals, which aren't counted, often outweigh it.", "The gradient at Au is less sure than the known error says. Those of linear gold(I) were 11 to 38% too small, and those of square-planar gold(III) up to 1.9 mm/s off, most of all where the measured one is near zero.", "Where the asymmetry is near 1, Vzz's sign and axis say little."]}, "run_times": {"this_property": ["r²SCAN single point with electric field gradients (12 atoms, 350 k-points): 32 s on 16 vCPUs (Intel Xeon).", "r²SCAN single point with electric field gradients on a coarser k-mesh as a check (12 atoms, 150 k-points): 1.8 min on 4 vCPUs (Intel Xeon).", "r²SCAN single point (12 atoms, 150 k-points): 29 s on 16 vCPUs (AMD EPYC).", "Together these used 23 vCPU-minutes."]}}